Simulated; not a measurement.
{"formula": "Ti4NiPd", "space_group": "P4/mmm", "property": "plasma frequency and Fermi velocity", "method": {"name": "r²SCAN", "program": "The DFT code and BoltzTraP2 26.3.1", "known_error": "In our tests on 28 metals, its plasma frequencies missed the measured ones by 13% in the median and were mostly too high, most of all in the magnets Fe and FeSn, at 1.7 and 2.6 times the measured."}, "notes": ["BoltzTraP2 interpolated the bands from 216 irreducible k-points. The sums over the Fermi surface are at 300 K, without spin–orbit coupling. The plasma frequency is Drude's, unscreened. All electrons are taken to have one mean free path λ, which isn't calculated. Correlations that make electrons heavier are left out."], "values": {"plasma_frequency_eV": 4.08, "rms_fermi_velocity_1e5_m_per_s": 3.98, "resistivity_times_mean_free_path_1e-16_ohm_m2": 12.0, "lowest_plasma_frequency_eV": 3.17, "highest_plasma_frequency_eV": 4.47, "resistivity_times_mean_free_path_along_best_axis_1e-16_ohm_m2": 10.1, "resistivity_times_mean_free_path_along_worst_axis_1e-16_ohm_m2": 18.7}, "structure": {"cell": {"a": 3.038, "c": 9.875}, "sites": [["Ti", "2g", 0, 0, 0.3293], ["Ti", "2h", 0.5, 0.5, 0.151], ["Ni", "1a", 0, 0, 0], ["Pd", "1d", 0.5, 0.5, 0.5]], "relaxed_in": "r²SCAN", "starting_structure": "a calculated one from the Open Quantum Materials Database"}, "ground_state": {"method": "r²SCAN", "program": "dft", "energy_above_hull_meV_per_atom": 2, "magnetic_order": "none"}, "notes_on_the_results": {"notes": ["The plasma frequency is 4.47 eV in the ab plane and 3.17 along c, with a root mean square of 4.08. On their own k-mesh, these sums have 0.61 states per eV and atom at the Fermi level.", "The resistivity times λ is 10.1 × 10⁻¹⁶ Ω m² in the ab plane and 18.7 along c, with a harmonic mean of 12.0."]}, "run_times": {"this_property": ["r²SCAN single point with band energies, 3 runs (6 atoms, 486 k-points): from 14 s (bands at 90 k-points) to 25 s (bands at 320 k-points) on 4 vCPUs (AMD EPYC), summing to 59 s.", "BoltzTraP2, band interpolation and Boltzmann transport, 2 runs (6 atoms, 5 bands): 3 s (90 irreducible k-points) and 3 s (216 irreducible k-points) on 4 vCPUs (AMD EPYC).", "Together these used 4.3 vCPU-minutes."]}}